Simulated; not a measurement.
{"formula": "NiWO4", "space_group": "P2/c", "property": "core-level binding energy in X-ray photoemission", "of": {"line": "Ni 2p3/2"}, "method": {"name": "HSE06 without the valence electrons' spin–orbit coupling, with a core electron taken out of one atom in a supercell of 96 atoms, and the valence electrons relaxed (ΔSCF)", "program": "dft", "known_error": "In our tests without moments, this calculation in HSE06 put 15 measured lines of elements past Ti too low by 0.4 to 2.8 eV, so only differences between one element's crystals should be set against measurements."}, "notes": ["Counted from the valence band's top, an energy tells as much of that top as of the atom's charge, and a spectrum that is counted from the Fermi level would lie higher.", "Whether the hole leaves its atom in the same spin state wasn't checked.", "The energies are the calculation's own, with no measured line to set their scale. In the supercell, the DFT code's search for a lower state of the electrons was off. Satellites, vibrations and surfaces are left out.", "The remaining notes are on the crystal's structure and ground state.", "In our tests on oxides of divalent Mn or Ni, the gap in r²SCAN with a U was mostly too narrow, by up to 1.8 eV.", "r²SCAN+U can choose the wrong magnetic order, or give one to a crystal that really has none."], "structure": {"cell": {"a": 4.611, "b": 5.674, "c": 4.918, "beta": 89.97}, "sites": [["Ni", "2e", 0, 0.158, 0.25], ["W", "2f", 0.5, 0.6799, 0.25], ["O", "4g", 0.2421, 0.1227, 0.5967], ["O", "4g", 0.2809, 0.392, 0.068]], "relaxed_in": "r²SCAN+U (U = 2.4 eV on Ni and 3 eV on W)", "starting_structure": "a measured one from the Crystallography Open Database"}, "values": {"binding_energy_from_the_valence_band_top_eV": 851.27, "counted_from": "the valence band's top"}, "ground_state": {"method": "r²SCAN+U", "program": "dft", "energy_above_hull_meV_per_atom": 0, "magnetic_order": "antiferromagnetic"}, "notes_on_the_results": {"notes": ["The same calculation in plain r²SCAN gives 856.23 eV. Part of that difference is the core's own, and alike in all of the element's crystals.", "The spins were started in the crystal's antiferromagnetic order, but without its U. The calculated moment on Ni, if it is real, would split the line into a multiplet. The hole's spin is lined up with it in the cheaper way, and only that one energy is given.", "The hole leaves the supercell charged. The DFT code adds 0.38 eV for its periodic images, with the electrons' permittivity of 5.2 to 5.8 that it gives in PBEsol+U."]}, "run_times": {"this_property": ["HSE06 single point (24 atoms, 16 k-points, spin-polarised): 31 s on 16 vCPUs (AMD EPYC).", "PBEsol+U DFPT permittivity and Born charges with their ground state (24 atoms, 36 k-points, 144-point k-mesh for the field's response in a reduced basis, spin-polarised): 3.7 min on 16 vCPUs (AMD EPYC).", "pydefect, image-charge correction: 2 s on 4 vCPUs (AMD EPYC).", "HSE06 ΔSCF core-level binding energy from a ground state and a core-hole run (96 atoms, 4 k-points, spin-polarised): 40 min on 32 vCPUs (AMD EPYC).", "r²SCAN+U single point (24 atoms, 16 k-points, spin-polarised): 10 s on 4 vCPUs (AMD EPYC).", "r²SCAN single point (24 atoms, 16 k-points, spin-polarised): 9 s on 4 vCPUs (AMD EPYC).", "r²SCAN ΔSCF core-level binding energy from a ground state and a core-hole run (96 atoms, 4 k-points, spin-polarised): 3.2 min on 16 vCPUs (AMD EPYC).", "Together these used 23 vCPU-hours."]}}